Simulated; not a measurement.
{"formula": "Ta4N5", "space_group": "I4/m", "property": "electron–phonon coupling and superconductivity", "method": {"name": "Harmonic phonons and their coupling to the electrons by linear response in PBEsol, with spin–orbit coupling, and then the isotropic Eliashberg equations, with an assumed μ* of 0.13, the conventional value (arXiv:cond-mat/9604124), which we take at the phonons' root mean square energy", "program": "dft", "known_error": "In our tests on 11 heavy superconductors it gave 0.4 to 3.4 times the measured transition temperatures, and typically 0.8 times."}, "notes": ["The mesh of phonons stands for a supercell 13 Å wide. The electrons' smearing of 0.4 eV, with which the phonons were calculated, can hide a weak charge-density wave.", "Our own script gets the gap at 0 K, which is Δ and not 2Δ, from the isotropic transition by Mitrović's fit, the coherence length from that gap, and the penetration depth from λ and the plasma energy, as means over directions for a crystal without defects.", "It's in PBEsol since the DFT code's linear response in r²SCAN doesn't take spin–orbit coupling."], "caution": "Some of these results are doubtful; see the notes after them.", "structure": {"cell": {"a": 6.866, "c": 4.264}, "sites": [["Ta", "8h", 0.1055, 0.2829, 0], ["N", "2a", 0, 0, 0], ["N", "8h", 0.1915, 0.5918, 0]], "relaxed_in": "r²SCAN", "starting_structure": "a calculated one from the Materials Project"}, "values": {"electron_phonon_coupling_lambda": 0.7, "lambda_by_the_element_that_moves": {"Ta": 0.55, "N": 0.15}, "three_lowest_branches_share_of_lambda_percent": 30, "most_strongly_coupled_share_of_the_zone_that_gives_half_of_lambda_percent": 29, "superconducting_temperature_K": 5.3, "superconducting_temperature_at_other_mu_star_K": {"0.10": 7.1, "0.16": 3.8}, "superconducting_temperature_anisotropic_K": 5.6, "superconducting_temperature_by_mcmillans_formula_K": 6.1, "superconducting_temperature_by_allen_and_dynes_formula_K": 6.3, "superconducting_gap_meV": 0.82, "gap_spread_percent": 45, "london_penetration_depth_nm": 47, "coherence_length_nm": 130, "sommerfeld_coefficient_with_phonon_enhancement_mJ_per_K2_per_mol_of_formula_units": 6.0, "states_of_both_spins_at_fermi_level_per_eV_per_atom": 0.17, "plasma_energy_eV": 5.4, "root_mean_square_fermi_speed_1e6_m_per_s": 0.86, "coupling_weighted_logarithmic_mean_phonon_energy_meV": 20, "coupling_weighted_root_mean_square_phonon_energy_meV": 34, "lambda_times_mean_square_phonon_energy_meV2": 790, "phonon_energy_below_which_half_of_lambda_lies_meV": 16, "highest_phonon_energy_meV": 90}, "ground_state": {"method": "r²SCAN", "program": "dft", "energy_above_hull_meV_per_atom": 52, "magnetic_order": "none"}, "notes_on_the_results": {"notes": ["The values aren't for the structure given, but for the one to which it relaxes again in PBEsol without spin–orbit coupling, where its volume is 1.4% smaller.", "The anisotropic transition temperature is from equations that let the gap vary over the Fermi surface, and follow the density of states away from the Fermi level. At a quarter of that temperature, the middle 90% of the states at the Fermi level have gaps of 0.62 to 1.00 meV, a spread of 45% of their mean.", "With an eighth of the points on the mesh for the Fermi surface, λ comes out 2% lower, and the transition 0.2 K lower. The full mesh's density of states is within 3% of the converged one. The phonons' own mesh wasn't refined. The phonons were calculated directly at none of the wavevectors that would double the primitive cell, so an instability there could be missed."]}, "run_times": {"this_property": ["PBEsol single point, 2 runs (9 atoms): 2 s (96 k-points) and 9 s (864 k-points) on 4 vCPUs (AMD EPYC).", "PBEsol relaxation (9 atoms, 360 k-points, 6 steps): 16 s on 4 vCPUs (AMD EPYC).", "PBEsol relaxation (9 atoms, 864 k-points, 4 steps): 6 s on 16 vCPUs (AMD EPYC).", "PBEsol+SOC DFPT electron–phonon coupling with its ground state, Boltzmann resistivity and Eliashberg equations (9 atoms, 9×9×9 k-mesh, 3×3×3 q-mesh, 20×20×20 fine k- and q-mesh): 9.1 h on 60 vCPUs (AMD EPYC).", "Together these used 546 vCPU-hours."]}}